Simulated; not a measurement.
{"formula": "ZrTiAs", "space_group": "I4/mmm", "property": "optical response and colour of a metal", "method": {"name": "r²SCAN", "program": "dft", "known_error": "In our tests on 21 metals, its reflectance near 633 nm missed the measured one by 4 percentage points in the median, but by 19 to 28 in copper, TiN and AuAl₂, and in an earlier test by 38 in VN."}, "notes": ["The spectrum is that of independent particles, without local fields or spin–orbit coupling. The free electrons' damping isn't calculated, but taken as 0.1 eV. The transitions between bands are smeared by 0.1 eV, and their lifetimes, which would smooth peaks and dips, are left out.", "A reflectance is a flat surface's at normal incidence, and the colour is that of its mirror reflection in daylight. They and ε are means over polarisations. The film is free-standing and has that mean ε, and the sunlight is AM1.5G. The sphere is far smaller than the wavelength, and a value for a range is a mean over photon energy.", "The lowest plasmon is taken as the first energy at which ε₁ rises through zero with an ε₂ under 2, or under 5 if that zero is sharp. The strongest peak of energy loss can lie far higher. Over 8 eV ε₁ often grazes zero, so the plasmon can be many eV wide, and another zero could have counted. Its energy hasn't been tested against measurement."], "values": {"unscreened_plasma_energy_of_free_electrons_eV": 3.58, "least_unscreened_plasma_energy_over_polarisations_eV": 2.03, "polarisation_of_plasmon_and_onset": "across c", "lowest_plasmon_eV": 19.09, "interband_onset_eV": null, "reflectance_percent": {"450 nm": 50, "550 nm": 50, "633 nm": 52, "650 nm": 53}, "permittivity_at_633_nm": {"ε1": 0.27, "ε2": 19}, "interband_ε2": {"0.5 eV": 47, "0.75 eV": 31, "1 eV": 30, "1.25 eV": 29, "1.5 eV": 26, "2 eV": 18, "3 eV": 12, "5 eV": 9.4}, "colour_CIELAB": {"L*": 76, "a*": 1, "b*": 1, "C*": 1}, "sunlight_absorbed_by_an_opaque_piece_percent": 44, "daylight_through_a_10_nm_film_percent": 25, "width_of_hyperbolic_range_eV": 0.0, "absorption_of_a_small_sphere_in_water_um2_per_um3": {"400 to 700 nm": 16, "700 to 1350 nm": 5.3}, "mean_interband_ε2_from_800_to_2500_nm": 31}, "structure": {"cell": {"a": 3.778, "c": 14.876}, "sites": [["Zr", "4e", 0, 0, 0.1791], ["Ti", "4c", 0, 0.5, 0], ["As", "4e", 0, 0, 0.3709]], "relaxed_in": "r²SCAN", "starting_structure": "a measured one from the Crystallography Open Database"}, "ground_state": {"method": "r²SCAN", "program": "dft", "energy_above_hull_meV_per_atom": 0, "magnetic_order": "none"}, "notes_on_the_results": {"notes": ["The free electrons' plasma energy is 3.58 eV (4.1 across c and 2.0 along c). The plasmon is given for light polarised across c, where the crystal conducts best. That polarisation's ε₁ first rises through zero at 1.26 eV, but with an ε₂ of 24 that is too damped to count as a plasmon. The lowest zero that is sharp, or has little loss, is the plasmon at 19.09 eV.", "Up to 8 eV, the mean ε₂ of the transitions between bands has a local peak of 10 at 6.7 eV. For light polarised across c, the ε₂ of the transitions between bands is already over 1 at 0.3 eV, the lowest energy that is looked at, so no onset is given. A clear window, in which it stays under 1 just above the plasmon, is looked for only where the plasmon lies under 5 eV.", "At 633 nm, by axis, ε is 1.1 + 18i across c and −1.3 + 20i along c. Depending on the polarisation, it reflects 51% across c and 55% along c, a contrast of 4 points.", "The absorption of a small sphere of it in water has no strong, clear peak between 0.5 and 5 eV, but rises to 46 μm² per μm³ by 5 eV. The sphere's plasmon needs ε₁ near −3.5 and a small ε₂.", "From 0.3 eV, the lowest energy that is looked at, to 1.26 eV, ε₁ is negative for one polarisation and positive for another, and that is the widest of several such stretches. But to count as hyperbolic it has to be larger in size than ε₂ in both, and no such range is 0.05 eV wide. Within that stretch it comes nearest at 0.77 eV, where ε is −16 + 32i across c and 17 + 36i along c."]}, "run_times": {"this_property": ["r²SCAN single point with independent-particle optics (6 atoms, 512 k-points, 52 empty bands): 4.3 min on 4 vCPUs (AMD EPYC)."]}}